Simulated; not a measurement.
{"formula": "InSnBi", "space_group": "F-43m", "property": "band gap", "method": {"name": "HSE06, without phonons or spin–orbit coupling, but for the values that name the coupling", "program": "dft", "known_error": "In our tests HSE06 closed several narrow gaps, of up to 0.3 eV, and an optical one of 0.75 eV. A zero can also be false where the real crystal has a lower symmetry."}, "structure": {"cell": {"a": 7.34}, "sites": [["In", "4a", 0, 0, 0], ["Sn", "4c", 0.25, 0.25, 0.25], ["Bi", "4b", 0.5, 0.5, 0.5]], "relaxed_in": "r²SCAN+rVV10", "starting_structure": "a calculated one from the Alexandria database"}, "values": {"band_gap_eV": 0.0, "band_gap_with_spin_orbit_eV": 0.0}, "ground_state": {"method": "r²SCAN+rVV10", "program": "dft", "energy_above_hull_meV_per_atom": 178, "band_gap_eV": 0.0, "band_gap_with_spin_orbit_eV": 0.0, "magnetic_order": "none"}, "notes_on_the_results": {"notes": ["When HSE06 is made self-consistent with spin–orbit coupling, there is still no gap."]}, "run_times": {"this_property": ["HSE06 single point with band energies (3 atoms, 6×6×6 k-mesh, bands at 5 k-points): 20 s on 16 vCPUs (Intel Xeon).", "r²SCAN+SOC single point with band energies (3 atoms, 7×7×7 k-mesh, with a search for the band edges over many further k-points): 12 s on 4 vCPUs (Intel Xeon).", "HSE06+SOC single point with band energies (3 atoms, 6×6×6 k-mesh, bands at 3 k-points): 2.1 min on 16 vCPUs (Intel Xeon).", "r²SCAN single point, 2 runs (3 atoms): 5 s (5×5×5 k-mesh) and 13 s (13×13×13 k-mesh) on 4 vCPUs (Intel Xeon).", "r²SCAN single point with band energies (3 atoms, 432 k-points, bands at 96 k-points): 17 s on 4 vCPUs (Intel Xeon).", "Together these used 42 vCPU-minutes."]}}